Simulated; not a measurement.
{"material": "amorphous In₅₄Sn₃₀Zn₁₆ oxide", "nominal_atomic_percent": {"In": 21.01, "O": 61.09, "Sn": 11.67, "Zn": 6.23}, "how_its_cells_were_made": "The learned potential PET-MAD-S 1.6 cooled 6 melts of about 102 atoms (starting temperature 3500 to 3800 K) at 76 to 84 K/ps, with its pressure corrected to DFT's, to 45% of their starting temperature, and then to 300 K in a few ps. VASP, in r²SCAN+rVV10 without spin, then relaxed each glass's atoms and volume at 0 K. Springs kept the hot anions from pairing. So fast a quench leaves more disorder than a real glass has, and the composition may really crystallise or unmix.", "cell": "Number 2 of 6. One cell's values scatter about the glass's.", "atoms_in_the_cell": {"In": 20, "O": 60, "Sn": 12, "Zn": 6}, "structure": {"method": "A learned potential's quench, last relaxed in r²SCAN+rVV10 by our DFT code.", "cubic_cell_side_angstrom": 10.915, "positions_angstrom": {"In": [[10.2, 3.27, 2.84], [7.79, 8.52, 3.9], [8.14, 9.0, 0.25], [7.85, 1.74, 0.57], [6.79, 4.45, 5.63], [4.91, 2.55, 2.9], [6.73, 4.35, 8.96], [5.11, 6.48, 10.69], [5.08, 6.72, 3.61], [2.75, 2.11, 5.5], [10.85, 9.88, 9.07], [2.4, 10.22, 0.14], [3.02, 10.29, 7.03], [1.99, 9.76, 3.47], [7.93, 10.04, 6.89], [1.97, 3.98, 0.36], [5.73, 10.37, 9.4], [10.85, 4.29, 5.9], [9.24, 5.19, 10.52], [3.47, 4.55, 8.21]], "O": [[1.31, 0.09, 1.77], [6.03, 10.87, 7.3], [4.34, 10.84, 10.9], [3.49, 2.63, 1.08], [5.26, 3.95, 7.16], [9.96, 10.15, 0.1], [9.11, 7.37, 10.24], [0.38, 5.36, 10.46], [5.2, 0.44, 2.85], [1.9, 0.08, 9.16], [7.48, 6.5, 3.15], [4.25, 9.03, 8.41], [3.17, 6.08, 4.11], [9.47, 7.74, 4.89], [8.45, 3.03, 9.9], [6.29, 2.94, 1.25], [2.2, 5.67, 1.56], [0.05, 5.24, 3.75], [7.13, 5.42, 10.88], [0.08, 2.6, 4.62], [5.13, 5.79, 1.77], [4.49, 8.99, 5.77], [7.62, 9.4, 9.05], [6.18, 4.04, 3.68], [3.14, 10.89, 4.83], [9.73, 8.69, 7.63], [10.88, 10.45, 3.96], [5.28, 1.68, 5.25], [1.45, 8.08, 4.58], [2.98, 2.73, 3.63], [8.72, 9.25, 2.24], [5.69, 6.26, 5.55], [9.19, 0.73, 6.72], [8.9, 4.41, 1.69], [0.62, 2.84, 1.36], [10.43, 1.07, 9.12], [5.96, 8.39, 0.3], [1.26, 0.92, 6.56], [0.68, 7.86, 1.92], [2.26, 3.95, 6.48], [6.09, 6.72, 8.7], [2.28, 3.23, 9.35], [5.68, 8.77, 3.29], [8.52, 5.42, 8.39], [4.81, 4.42, 9.84], [1.35, 8.62, 10.08], [3.58, 1.45, 7.43], [3.51, 6.52, 7.38], [8.81, 4.53, 5.26], [9.18, 1.43, 2.15], [7.25, 8.05, 6.73], [3.3, 9.13, 1.86], [1.43, 8.93, 7.33], [7.29, 10.27, 4.88], [10.73, 3.24, 7.71], [6.93, 10.8, 0.48], [5.89, 1.74, 9.31], [0.64, 6.17, 6.5], [3.04, 6.56, 10.08], [7.45, 2.9, 7.27]], "Sn": [[9.11, 2.19, 8.12], [0.09, 8.02, 6.11], [8.11, 7.4, 8.47], [5.24, 7.61, 7.03], [5.57, 1.91, 7.28], [10.18, 10.61, 2.06], [6.93, 4.85, 1.92], [1.34, 6.96, 0.24], [5.23, 9.83, 1.54], [1.45, 6.52, 3.22], [1.29, 1.85, 8.36], [5.29, 10.57, 4.73]], "Zn": [[2.53, 5.85, 5.86], [9.15, 5.99, 4.04], [2.63, 7.84, 8.62], [4.79, 2.52, 10.65], [10.57, 0.86, 5.35], [2.03, 1.86, 2.25]]}}, "density": {"method": "The volume that VASP's r²SCAN+rVV10 gave after the learned potential's quench.", "known_error": "It was 4% from the measured density (root mean square) in 45 oxide glasses and dense films.", "g_per_cm3": 6.48}, "thermal_conductivity": {"method": "Calculated by the harmonic theory of Allen and Feldman, in r²SCAN+rVV10 without spin, by our plane-wave PAW DFT code. That relaxed the cell's atoms again at its volume, to 0.003 eV/Å, and found its force constants by perturbation theory, at 500 eV and Γ. They were interpolated to 4×4×4 wavevectors, with the long-ranged forces of the Born charges. A mode's diffusivity sums its couplings to the others by the heat flux, and we gave that sum's delta function a Gaussian's standard deviation of 1 meV, which is four spacings of the lower half of the modes. The modes have Bose–Einstein statistics, and the structure is frozen at every temperature. Anharmonicity, the long free paths of sound waves, any electrons' heat and a film's interfaces are left out.", "known_error": "It usually reads low, and it failed its check on films. For about 55 bulk oxide glasses at room temperature, it gave a median 0.8 of the measured value, and 0.65 to 1.1 for eight in ten. About a quarter of those were measured as diffusivities, which we multiplied by our own heat capacities. For 19 oxide and nitride films the median was 0.8 too, but that range was 0.5 to 1.6, and it predicted the changes between one laboratory's films no better than assuming none. In–Zn and In–Ga–Zn oxides read 0.45 to 0.75, and no oxide of Hf or Zr could be checked. Other temperatures are nearly unchecked, and the cold values can be much lower still, as Si₃N₄'s was at 100 K.", "at_300_k_w_per_m_k": 0.75, "along_x_y_and_z_at_300_k_w_per_m_k": [0.74, 0.738, 0.773], "by_temperature_w_per_m_k": {"100 K": 0.424, "150 K": 0.553, "200 K": 0.643, "250 K": 0.706, "300 K": 0.75, "400 K": 0.804, "500 K": 0.833, "600 K": 0.85}}, "dielectric_response": {"method": "Perturbation theory in r²SCAN+rVV10 by our DFT code, on a shifted 2×2×2 mesh, with the ions' part from the harmonic modes at Γ. One soft mode can dominate that part in a cell.", "known_error": "These weren't themselves checked against measurements. In 356 oxide cells both constants were a median 2% above those of a method in VASP, whose static constant erred by about 25% against measured oxides. That one was 1.6 to 1.8 times too high for five of nine films with much La or Zr, and only 0.4 to 0.6 of the four highest measured constants, those of Nb₂O₅, SrTa₂O₆, LaLuO₃ and a bismuth borate.", "electronic_dielectric_constant": 4.31, "static_dielectric_constant": 14.4, "mean_born_charges_e": {"In": 3.32, "O": -2.1, "Sn": 3.91, "Zn": 2.09}}, "run_times": ["r²SCAN+rVV10 relaxation, perturbation theory with a field and Allen–Feldman sums in our DFT code (98 atoms): 639 s on 16 vCPUs (AMD EPYC)."]}